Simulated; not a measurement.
{"formula": "Ag2HgGeTe2S2", "space_group": "C2", "property": "point defect", "of": {"defect": "Ge vacancy"}, "method": {"name": "r²SCAN+rVV10 supercell at one k-point, searched from several starting structures in PBEsol, corrected for its size, and set against HSE06's band edges", "program": "VASP 6.6.1, with our DFT code for the band edges and the permittivity, and pydefect 0.10.1 for the correction", "known_error": "This sort of defect wasn't checked systematically, but donors' levels deeper than 0.1 eV were 0.4 eV from measured ones on average, and anion vacancies' 0.6 eV; formation energies were 0.5 eV off for Schottky and Frenkel pairs, nearly all in halides, and a like calculation of neutral oxygen vacancies was 0.8 eV off."}, "notes": ["The remaining notes are on the crystal's structure and ground state.", "r²SCAN+rVV10 puts Cu's and Ag's filled d levels too high, so such a compound's gap is typically 0.6 to 1.1 eV too narrow, and can close.", "With spin–orbit coupling a gap in r²SCAN+rVV10 is usually too narrow, so it needn't be nearer the real one than the gap without."], "caution": "Some of these results are doubtful; see the notes after them.", "structure": {"cell": {"a": 13.286, "b": 5.929, "c": 5.912, "beta": 114.69}, "sites": [["Ag", "4c", 0.245, 0, 0.3191], ["Hg", "2a", 0, 0.4226, 0], ["Ge", "2b", 0, 0.9197, 0.5], ["Te", "4c", 0.139, 0.1829, 0.8427], ["S", "4c", 0.1063, 0.7268, 0.3582]], "relaxed_in": "r²SCAN+rVV10", "starting_structure": "a calculated one from the Open Quantum Materials Database"}, "values": {"host_band_gap_eV": 0.86, "stable_charges": [2, 0, -1], "transition_levels": [{"charges": "+2/0", "above_valence_band_eV": 0.37, "below_conduction_band_eV": 0.49}, {"charges": "0/-1", "above_valence_band_eV": 0.83, "below_conduction_band_eV": 0.03}], "formation_energy_with_fermi_level_at_valence_band_top_eV": {"+2": 0.9, "+1": 1.6, "0": 1.65, "-1": 2.47, "-2": 3.39, "-3": 4.62, "-4": 5.94}, "formation_energy_with_fermi_level_in_mid_gap_eV": 1.65, "growth_for_these_energies": {"favours_the_defect": "most", "chemical_potentials_from_elements_at_0_K_eV": {"Ge": -0.56}, "in_equilibrium_with": ["the phases into which the crystal would decompose, in its place", "elemental Te", "solid Ag₂Te from the Materials Project", "solid GeS₂ from the Materials Project", "solid Ag₂GeS₃ from our own calculations"]}, "opposite_growth": {"chemical_potentials_from_elements_at_0_K_eV": {"Ge": 0.0}, "in_equilibrium_with": ["the phases into which the crystal would decompose, in its place", "elemental Ge"], "adds_to_formation_energy_eV": 0.56}, "unpaired_electrons": {"+2": 0, "0": 0, "-1": 1}, "capture_of_a_carrier": {"charge_before": 1, "captures": "hole", "zero_phonon_line_eV": 0.7, "relaxation_energy_eV": 0.51, "mean_phonon_energy_meV": 11, "huang_rhys_factor": 44.3, "classical_barrier_to_nonradiative_capture_eV": 0.02, "emission_peak_if_radiative_eV": null, "emission_width_at_300_K_eV": null}}, "ground_state": {"method": "r²SCAN+rVV10", "program": "our DFT code", "energy_above_hull_meV_per_atom": 47, "magnetic_order": "none"}, "notes_on_the_results": {"notes": ["Charges from +2 to −4 were calculated, in a supercell of 48 atoms whose images lie 11.2 Å apart. There, at one mean-value k-point, away from Γ, VASP relaxed 54 defect structures with PBEsol, and then, with r²SCAN+rVV10, the best at each charge that the defect held. A relaxation stops, often at its first step in the second functional, once it is predicted to gain under 4 meV more in the first or 8 meV in the second, and that gain is counted. One that runs out of steps may have up to 50 meV left. The size correction (after Kumagai and Oba) uses a static permittivity of 12.4 to 16.5 by axis, from our DFT code's perturbation theory with r²SCAN. That functional gives this crystal a direct gap of only 0.45 eV, so the permittivity is a rough one, from a coarse k-mesh that avoids the points of high symmetry.", "Aligned by the mean electrostatic potential, HSE06's valence-band top lies 0.31 eV below r²SCAN+rVV10's, and its conduction-band bottom 0.15 eV above r²SCAN+rVV10's, whose gap is 0.40 eV with the supercell's settings. These values leave out spin–orbit coupling, which narrows the ground state's gap by 0.11 eV. Unless it is said below, a deep level stays put while those edges move, so its depth changes by that edge's shift.", "The level (+2/0) takes more than one electron at once (negative U), and there the charge +1 lies 0.33 eV higher.", "At a charge of −1, with one unpaired electron and 67% of the atoms' spin on one Te and two S, one Te atom nearby moves 2.8 Å, into the empty site, and then has 2 S at 2.54 to 2.58 Å and 1 Te at 2.82 Å. At a charge of 0, one Te atom nearby moves 2.4 Å, into the empty site, and then has 2 S at 2.41 Å and 1 Te at 2.85 Å. At a charge of +2, one Te atom nearby moves 2.3 Å, into the empty site, and then has 2 S at 2.39 Å and 1 Te at 2.83 Å.", "At a charge of −2 it or the atoms near it can rearrange, but the best such structure that was found misses being stable by 0.06 eV where it comes nearest: its 2 nearest S (at first 2.24 Å away) move about 0.05 Å inwards, and its 2 nearest Te (at first 2.61 Å away) move about 0.7 Å inwards, and two Te have formed a bond of 2.79 Å.", "These energies put the crystal 47 meV per atom above its competing phases of other formulas, so it is taken as level with them, which narrows the chemical potentials' range or fixes them.", "At a charge of +1 the defect can capture a hole from the valence-band top, which frees 0.70 eV. The atoms then move, by 13.4 amu^½ Å in mass-weighted distance, and give 0.51 eV to phonons, so the emission peaks at 0.20 eV. Of that relaxation, 0.03 eV is the correction for the cell's size, mostly for the ions' polarisation beyond it. The motion and its forces are only those within the cell. By the forces that set off that motion, the phonons' mean energy is 11 meV, and so the Huang–Rhys factor is 44. That makes the band 0.18 eV wide at half its height in the cold, and 0.38 eV at 300 K. The two states' parabolas cross 0.02 eV up, which is the classical barrier to capture without light. Any error in HSE06's gap passes into these energies. This capture is at the level (+2/+1), 0.70 eV above the valence-band top and 0.16 eV below the conduction-band bottom. That isn't among the levels above, since the state at a charge of +1 misses being stable by 0.33 eV where it comes nearest. In that state, with one unpaired electron and 76% of the atoms' spin on one Te and two S, one Te atom nearby moves 2.6 Å, into the empty site, and then has 2 S at 2.51 to 2.60 Å and 1 Te at 2.81 Å. Stiff modes rule the phonons' mean energy, so the Huang–Rhys factor is a lower bound. By these energies so much of what the capture frees goes to phonons that it would hardly give light, so its peak and width are only for information. In our tests in GaN, this method's emission peaks were 0.15 to 0.9 eV too low.", "At a charge of −2 at least one starting structure didn't settle, or rearranged the whole cell, and is left out. At a charge of −2 or above, the vacancy's holes can bond the anions around it in many ways. So further starting structures brought those anions together, or moved one towards the empty site. The most promising new structures, if any, were also relaxed in r²SCAN+rVV10, and count where it finds them clearly lower. A still lower one isn't ruled out.", "At a charge of −3 and −4, where it isn't stable, the last carriers may be the band's own, which only so small a cell holds near the defect. The size correction reaches 2.5 eV, so the energy at a charge of −3 and −4 is less sure. The level (0/−1) lies inside r²SCAN's own conduction band, and would leave the gap if it moved with that edge to HSE06's. The level (0/−1) lies so near the conduction-band bottom that the charge −1 may not be stable. At a charge of −1, 0 and +2 it has in effect become Te on Ge's site beside a vacancy of Te. No barrier to that change was calculated, so a plain vacancy may persist, with other levels. Only the nearest neighbours are listed, so longer bonds may be left out."]}, "run_times": {"this_property": ["Our DFT code, r²SCAN single point, 2 runs (8 atoms): 6 s (48 k-points) and 11 s (200 k-points) on 4 vCPUs.", "Our DFT code, r²SCAN single point with band energies, 4 runs (8 atoms): from 11 s (120 k-points, bands at 10 k-points) to 35 s (120 k-points, bands at 179 k-points) on 4 vCPUs (Intel Xeon), summing to 83 s.", "Our DFT code, HSE06 single point with band energies (8 atoms, 75 k-points, bands at 3 k-points): 81 s on 16 vCPUs (AMD EPYC).", "Our DFT code, HSE06 single point (8 atoms, 75 k-points): 70 s on 16 vCPUs (AMD EPYC).", "Our DFT code, r²SCAN DFPT permittivity and Born charges with their ground state (8 atoms, 42 k-points): 4.3 min on 4 vCPUs (Intel Xeon 6975P-C).", "Our DFT code, r²SCAN DFPT Γ-point phonons with their ground state (8 atoms, 42 k-points): 33 min on 4 vCPUs (Intel Xeon 6975P-C).", "pydefect, finite-size charge corrections, 52 runs: 2 to 3 s each on 4 vCPUs (AMD EPYC), summing to 2.3 min.", "Its runs, timed or not, include those on the perfect crystal, and any on an element, but not those behind its hull of competing phases."]}}